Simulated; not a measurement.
{"material": "amorphous SiO₂/largely crystalline HfO₂ with an oxide layer of 50% Al and 50% Ba", "family": "dipole layers between amorphous silica and largely crystalline hafnia", "design": {"dopant": "Ba", "codopant": "Al", "share": 50}, "added_cations_1e14_per_cm2": {"Al": 3.63, "Ba": 3.63}, "method": "Learned potentials made this structure. NEP89 quenched the two films, and PET-MAD relaxed them, and then, with every mass set to 25 u, melted the middle of the stack at 5000 K, held it at 3200 K for 4.5 ps, cooled it to 1400 K in 9 ps and then to 100 K, and relaxed it. r²SCAN at 500 eV (PAW, Γ point, dipole correction) then relaxed it for up to 12 steps, towards 0.12 eV/Å. Atoms tagged 0 stayed where the potentials put them, and those tagged 2 moved as one body. The undoped stacks' and crystalline oxides' values were calculated beforehand in the DFT code, with the same PAW files. A threshold shift is the vacuum step of a blank, which is the same stack with a layer of HfO₂, less this stack's.", "check_against_measurements": "This method missed its check: for six elements, differences between mean shifts were 0.32 V off, where 0.25 was allowed and predicting no change gives 0.44. That supports a large change's direction, and not its size. The other quantities are unchecked. Measured with Al alone, in other stacks: +40 mV for each 10¹⁴/cm² (Suarez-Segovia et al., IEEE Electron Device Letters), and +0.12 V for 0.56 nm of its oxide (Zheng et al., IEEE Transactions on Electron Devices, 2022). No measured shift was compared for Ba.", "limits": "There is no silicon channel, gate metal or fixed charge, and the layer was put at the interface by hand. The potentials have no explicit long-range electrostatics. PET-MAD's energies favour large dipoles more than r²SCAN's do, so it probably exaggerates differences between layers. The slab's free faces can set its gap. The melt's height is fixed by an assumed volume for each oxide, which the added thickness mostly repeats.", "note": "This is one small glass. Its step scatters from glass to glass by 0.6 to 1.2 V, depending on the layer, so only the mean of many is a prediction. A state's shares are as the DFT code divides it among the atoms, and another division would give other shares.", "zero_of_the_shifts": "The blank only adds HfO₂ to HfO₂, which should shift nothing, yet its vacuum step lies 0.26 ± 0.05 V from that of the stack with no layer, for an unknown cause. So the zero of these shifts is unsure by about that much, and those from the blank were mostly more negative than the measured ones.", "threshold_shift_of_all_cells_V": {"mean": -0.695, "standard_error": 0.081, "cells": 128, "mean_from_the_stack_with_no_layer": -0.43}, "r2SCAN": {"vacuum_step_hafnia_less_silica_eV": -0.296, "slab_gap_eV": 4.099, "highest_filled_state_shares": {"O": 0.95, "Si": 0.0, "Hf": 0.04, "Al": 0.0, "Ba": 0.0}, "lowest_empty_state_shares": {"O": 0.52, "Si": 0.08, "Hf": 0.01, "Al": 0.01, "Ba": 0.37}, "threshold_shift_V": -1.599, "largest_force_left_eV_per_angstrom": 0.178, "dopants": {"Al": {"effective_coordination_number": 4.1, "oxygen_bond_angstrom": 1.787, "share_of_its_oxygens_on_Si": 0.6, "share_of_its_oxygens_on_Hf": 0.47}, "Ba": {"effective_coordination_number": 4.91, "oxygen_bond_angstrom": 2.706, "share_of_its_oxygens_on_Si": 0.53, "share_of_its_oxygens_on_Hf": 0.47}}, "Si_O_Si_bridges": 42, "oxygens_on_one_Si": 13, "O_O_bonds": 0}, "structure_from_the_learned_potentials": {"cell_angstrom": [10.5, 10.5, 29.0], "elements": "O O O O Si Si O Si Si Si Si O O Si O O O O Si O O O Si O O O Si Si O Si Si Si Si O O O O Si O O O Si O Si O O O O Si O O O O O O Si Si O Si O O O O O Si O O O O Si O O Hf O O O O O O O O O O O O O O Hf O Hf O Hf O O Hf O O O O O Hf Hf O Hf O O O O O Hf O Hf Hf Hf O Hf O Hf O Hf O O O O O O Hf Hf Hf O Hf O O O Hf Hf Hf O O O O Hf Hf O O O O O Al O O Al O Al O Ba Ba Ba Ba O O Al", "tags": "111001101011111101001001001001000101011101111011100000110100111010100101112111121122211222112212121121212222222112221212121211122212112121121112111111111111111111", "positions_angstrom": [[0.596, 4.961, 11.053], [2.876, 8.495, 11.616], [0.467, 8.817, 11.858], [1.158, 9.436, 7.279], [10.282, 9.322, 8.086], [10.005, 5.662, 14.238], [0.904, 7.967, 15.393], [3.871, 9.848, 6.594], [10.445, 8.014, 10.553], [7.702, 5.45, 6.545], [3.856, 0.1, 9.529], [5.132, 8.971, 12.73], [0.905, 7.04, 9.679], [7.661, 7.422, 11.632], [6.342, 0.435, 17.909], [7.434, 7.243, 13.2], [6.388, 6.367, 6.346], [1.111, 0.74, 12.262], [8.786, 3.986, 8.938], [4.925, 8.612, 6.424], [10.26, 4.665, 8.714], [4.45, 1.598, 8.915], [5.206, 7.167, 7.107], [0.402, 6.735, 13.372], [5.641, 7.363, 8.672], [8.546, 9.056, 5.506], [3.994, 7.781, 12.506], [4.771, 2.083, 7.402], [7.656, 3.997, 5.811], [0.919, 5.415, 9.522], [1.164, 9.407, 5.668], [3.706, 4.853, 8.002], [9.131, 0.048, 5.909], [4.816, 4.997, 9.286], [3.899, 6.18, 7.066], [8.608, 3.82, 10.547], [9.299, 10.493, 7.538], [9.802, 4.224, 11.686], [9.592, 9.559, 16.719], [4.482, 6.68, 11.326], [9.624, 7.906, 7.625], [1.898, 9.796, 11.962], [3.619, 7.225, 13.973], [5.984, 9.89, 11.671], [5.187, 10.044, 10.257], [0.422, 7.996, 5.26], [2.646, 0.12, 10.567], [6.841, 6.308, 10.733], [5.404, 6.412, 9.994], [3.931, 3.467, 7.17], [6.352, 2.299, 7.27], [4.395, 0.877, 6.359], [0.125, 0.099, 5.202], [2.744, 9.601, 5.409], [2.62, 2.841, 11.283], [0.506, 8.35, 13.799], [9.46, 7.758, 5.99], [6.34, 0.814, 12.306], [7.792, 2.586, 6.616], [8.871, 6.288, 5.769], [9.142, 4.939, 12.977], [10.409, 2.801, 12.144], [6.048, 4.422, 17.94], [8.246, 1.367, 5.626], [10.074, 0.61, 16.79], [8.867, 2.793, 7.827], [1.81, 9.374, 13.643], [2.251, 5.004, 8.701], [7.91, 5.144, 8.151], [1.531, 2.322, 12.306], [3.472, 9.816, 8.182], [10.257, 9.364, 9.665], [2.175, 2.48, 18.382], [9.472, 8.961, 13.973], [1.659, 9.421, 23.795], [1.958, 2.729, 13.796], [3.096, 9.118, 16.418], [0.87, 0.64, 17.811], [3.341, 7.64, 18.504], [6.901, 5.923, 23.798], [3.43, 9.512, 20.134], [0.178, 4.47, 15.049], [1.973, 7.671, 21.978], [9.716, 9.426, 23.745], [9.713, 5.93, 23.753], [3.441, 4.158, 18.206], [0.681, 2.329, 19.824], [5.754, 0.673, 23.366], [4.504, 4.18, 21.785], [8.346, 5.926, 22.276], [7.15, 8.894, 15.84], [4.854, 7.633, 19.737], [4.503, 0.673, 21.78], [7.229, 4.175, 21.982], [7.374, 5.842, 18.56], [7.228, 0.674, 21.982], [3.38, 5.804, 20.151], [4.459, 5.933, 23.743], [0.864, 7.68, 17.943], [0.611, 5.981, 19.859], [5.758, 4.175, 23.37], [4.882, 0.609, 19.633], [7.228, 7.675, 21.984], [4.782, 4.154, 19.693], [1.977, 0.673, 21.978], [9.756, 0.675, 21.792], [9.715, 2.424, 23.747], [6.902, 9.425, 23.798], [1.974, 4.177, 21.972], [3.091, 9.422, 22.262], [4.46, 9.426, 23.735], [9.942, 0.743, 19.699], [2.326, 9.408, 18.337], [0.511, 0.673, 23.373], [9.755, 4.177, 21.793], [5.753, 7.674, 23.37], [8.836, 7.404, 17.952], [0.512, 4.174, 23.374], [5.951, 5.875, 20.032], [0.509, 7.672, 23.376], [0.687, 9.471, 19.778], [1.658, 5.92, 23.796], [8.614, 9.445, 19.792], [1.658, 2.427, 23.789], [8.565, 4.159, 18.162], [3.425, 2.447, 20.136], [7.142, 2.523, 17.841], [3.094, 5.924, 22.265], [8.344, 9.425, 22.274], [4.461, 2.425, 23.734], [9.987, 4.117, 19.636], [6.902, 2.424, 23.794], [6.347, 2.436, 16.09], [6.227, 7.503, 18.08], [8.346, 2.424, 22.272], [10.087, 7.718, 19.67], [3.093, 2.426, 22.26], [5.911, 2.404, 19.516], [8.671, 2.37, 20.18], [9.756, 7.672, 21.792], [8.616, 5.944, 20.155], [2.158, 5.877, 18.402], [7.351, 9.18, 18.034], [4.503, 7.673, 21.782], [7.31, 8.996, 11.29], [2.279, 2.642, 16.378], [10.282, 1.522, 15.464], [8.943, 1.25, 17.81], [2.699, 7.644, 15.532], [9.129, 6.65, 15.322], [3.475, 0.7, 18.184], [8.073, 8.01, 14.643], [5.955, 9.346, 19.746], [0.994, 2.911, 15.251], [0.912, 4.176, 18.171], [5.011, 0.123, 15.586], [4.959, 2.963, 11.254], [4.312, 4.264, 15.801], [8.948, 0.805, 13.146], [9.148, 7.199, 11.008], [2.72, 6.138, 16.433], [10.123, 7.81, 16.649]]}, "structure_after_r2SCAN": {"cell_angstrom": [10.5, 10.5, 29.0], "elements": "O O O O Si Si O Si Si Si Si O O Si O O O O Si O O O Si O O O Si Si O Si Si Si Si O O O O Si O O O Si O Si O O O O Si O O O O O O Si Si O Si O O O O O Si O O O O Si O O Hf O O O O O O O O O O O O O O Hf O Hf O Hf O O Hf O O O O O Hf Hf O Hf O O O O O Hf O Hf Hf Hf O Hf O Hf O Hf O O O O O O Hf Hf Hf O Hf O O O Hf Hf Hf O O O O Hf Hf O O O O O Al O O Al O Al O Ba Ba Ba Ba O O Al", "tags": "111001101011111101001001001001000101011101111011100000110100111010100101112111121122211222112212121121212222222112221212121211122212112121121112111111111111111111", "positions_angstrom": [[0.584, 4.842, 11.027], [3.002, 8.39, 11.196], [0.727, 8.572, 11.761], [1.158, 9.436, 7.279], [10.282, 9.322, 8.086], [10.474, 5.449, 14.057], [1.477, 7.741, 15.054], [3.871, 9.848, 6.594], [10.529, 7.913, 10.484], [7.702, 5.45, 6.545], [4.11, 0.06, 9.488], [5.253, 8.753, 12.382], [0.935, 6.941, 9.586], [7.788, 7.375, 11.584], [7.2, 0.257, 17.601], [7.674, 7.127, 13.16], [6.388, 6.367, 6.346], [0.996, 0.474, 11.777], [8.786, 3.986, 8.938], [4.925, 8.612, 6.424], [10.257, 4.626, 8.674], [4.45, 1.598, 8.915], [5.206, 7.167, 7.107], [0.748, 6.541, 13.127], [5.641, 7.363, 8.672], [8.546, 9.056, 5.506], [4.068, 7.644, 12.146], [4.771, 2.083, 7.402], [7.656, 3.997, 5.811], [0.915, 5.324, 9.512], [1.164, 9.407, 5.668], [3.706, 4.853, 8.002], [9.131, 0.048, 5.909], [4.924, 4.892, 9.164], [3.899, 6.18, 7.066], [8.589, 3.82, 10.535], [9.299, 10.493, 7.538], [9.807, 4.084, 11.653], [10.322, 9.362, 16.475], [4.455, 6.416, 11.113], [9.624, 7.906, 7.625], [2.102, 9.714, 11.747], [3.786, 7.006, 13.577], [6.155, 9.816, 11.521], [5.538, 10.009, 10.007], [0.422, 7.996, 5.26], [3.205, 0.236, 10.82], [6.895, 6.314, 10.704], [5.505, 6.287, 9.891], [3.931, 3.467, 7.17], [6.352, 2.299, 7.27], [4.395, 0.877, 6.359], [0.125, 0.099, 5.202], [2.744, 9.601, 5.409], [2.083, 2.715, 10.56], [0.906, 8.181, 13.513], [9.46, 7.758, 5.99], [6.357, 0.658, 12.369], [7.792, 2.586, 6.616], [8.871, 6.288, 5.769], [9.328, 4.793, 13.018], [10.297, 2.596, 12.067], [6.943, 4.149, 17.51], [8.246, 1.367, 5.626], [10.917, 0.379, 16.468], [8.867, 2.793, 7.827], [2.159, 9.347, 13.37], [2.251, 5.004, 8.701], [7.91, 5.144, 8.151], [1.359, 2.056, 11.801], [3.472, 9.816, 8.182], [10.338, 9.307, 9.665], [3.068, 2.225, 17.907], [9.902, 8.785, 13.842], [2.621, 9.144, 23.422], [2.272, 2.398, 13.124], [3.751, 8.834, 16.036], [1.767, 0.362, 17.395], [4.199, 7.371, 18.116], [7.864, 5.646, 23.425], [4.341, 9.253, 19.745], [0.824, 4.238, 14.675], [2.936, 7.393, 21.606], [10.679, 9.149, 23.373], [10.675, 5.653, 23.38], [4.338, 3.89, 17.784], [1.633, 2.044, 19.391], [6.716, 0.396, 22.994], [5.466, 3.903, 21.412], [9.308, 5.649, 21.903], [7.759, 8.782, 15.652], [5.725, 7.344, 19.351], [5.466, 0.396, 21.407], [8.192, 3.898, 21.609], [8.265, 5.576, 18.216], [8.191, 0.397, 21.609], [4.304, 5.533, 19.755], [5.422, 5.656, 23.37], [1.68, 7.423, 17.572], [1.526, 5.707, 19.483], [6.72, 3.897, 22.997], [5.768, 0.387, 19.252], [8.19, 7.398, 21.612], [5.683, 3.878, 19.31], [2.939, 0.396, 21.605], [10.718, 0.397, 21.419], [10.678, 2.147, 23.374], [7.865, 9.148, 23.425], [2.936, 3.9, 21.6], [4.054, 9.145, 21.889], [5.423, 9.148, 23.362], [10.856, 0.474, 19.356], [3.173, 9.14, 17.999], [1.473, 0.395, 23.0], [10.717, 3.9, 21.42], [6.716, 7.397, 22.998], [9.643, 7.202, 17.691], [1.474, 3.896, 23.001], [6.863, 5.577, 19.668], [1.471, 7.394, 23.004], [1.593, 9.202, 19.418], [2.62, 5.642, 23.423], [9.519, 9.206, 19.502], [2.621, 2.149, 23.416], [9.457, 3.896, 17.819], [4.339, 2.163, 19.71], [8.058, 2.27, 17.46], [4.056, 5.647, 21.892], [9.306, 9.148, 21.901], [5.423, 2.148, 23.361], [10.9, 3.828, 19.265], [7.865, 2.147, 23.421], [7.455, 2.107, 15.616], [7.08, 7.215, 17.735], [9.308, 2.147, 21.9], [10.973, 7.445, 19.336], [4.055, 2.149, 21.887], [6.84, 2.18, 19.17], [9.626, 2.115, 19.828], [10.718, 7.394, 21.419], [9.548, 5.667, 19.786], [3.023, 5.604, 18.041], [8.156, 8.96, 17.751], [5.465, 7.396, 21.409], [7.536, 8.965, 11.267], [3.138, 2.444, 15.814], [11.06, 1.303, 15.154], [9.848, 1.068, 17.508], [3.227, 7.374, 15.218], [9.659, 6.425, 15.18], [4.364, 0.43, 17.75], [8.586, 7.79, 14.492], [6.826, 9.084, 19.376], [1.717, 2.685, 14.798], [1.797, 3.895, 17.76], [5.562, -0.094, 15.307], [4.304, 2.922, 11.329], [5.292, 4.193, 15.478], [8.915, 0.78, 13.526], [9.244, 7.091, 10.94], [3.468, 5.86, 16.055], [10.833, 7.622, 16.38]]}, "run_times": ["melt and quench of 2 cells with the learned potential PET-MAD, 64 runs (162 atoms): 2,515 to 5,271 s each on 4 vCPUs (AMD EPYC, Intel Xeon).", "r²SCAN relaxation, 128 runs (162 atoms): 84 to 915 s each on 16 vCPUs (AMD EPYC, Intel Xeon).", "HSE06 single point, 4 runs (162 atoms): 379 to 1,149 s each on 16 vCPUs (AMD EPYC, Intel Xeon)."]}